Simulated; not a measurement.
{"material": "W(110) on SrF₂(110) (fluorite structure)", "family": "metal films on oxides and halides", "design": {"metal": "W(110)", "substrate": "SrF2(110)"}, "interface": "W(110) on SrF₂(110) (fluorite structure)", "metal_structure": "bcc", "model": "A clean film on a clean face, at 0 K. It is strained to a common cell with at least six of its atoms to a layer, and never to a smaller one or a multiple of that, even where the two lattices match, so it usually meets the face at many different sites. The work of adhesion is the work to part them, or twice the metal's surface energy if that is less. The contact angle follows from it by the Young–Dupré equation.", "method": "r²SCAN+rVV10 with PAW at 450 eV, in the DFT code. The learned potential PET-MAD searched for the face's reconstruction and the film's placing, and DFT relaxed the lowest that it found, with the ceramic's lower half held and the film's outer layers rigid. There is no dipole correction. Each material's crystal and surface energy, and an insulator's band edges, were calculated once beforehand, and aren't among this design's timed runs.", "check_against_measurements": {"summary": "The work of adhesion was compared with published wetting, mostly read at second hand (Harding 1970, Ogino 1973, Li 1992, Gladkikh 2015, and others). Nearly all is of liquid drops, whose works were divided by 0.78, the median ratio of the liquids' measured tensions to the calculated surface energies. On 46 pairs, changes were 0.73 J/m² off, against 0.84 for predicting none, but changes of substrate alone were no better than predicting none, and Fe, Co and Ni on silica came out about 1 J/m² too low. So the least change is supported only for a change of metal. A single contact angle, fitted to all pairs, does better, at 0.60. Pairs that reacted in the laboratory were left out, though some are allowed here, such as Ti on MgO. The angle was not scored, and the height and the barrier are unchecked. Three pairs that were found later, on Y₂O₃ and BaTiO₃, were missed by 0.4 to 0.6 J/m², and leave those figures nearly as they are. Only 16 of the listed crystals were compared, so the rest are unchecked, as are films of Sb, Bi and compounds.", "properties": {"work of adhesion": {"bar": "missed, with an error in a change of 0.73 J/m² where at most 0.45 was allowed, and 73% of signs right where 80% were needed", "least_change_taken_as_resolved": "0.8 J/m²"}}, "failed": {"a work of adhesion's change between two substrates": "an error in a change of 0.68 J/m², against a bar of 0.45 and 0.60 for predicting no change"}}, "work_of_adhesion_J_per_m2": 0.58, "work_to_part_J_per_m2": 0.58, "work_to_part_before_sides_relax_J_per_m2": 1.15, "work_to_part_by_PET_MAD_J_per_m2": 0.23, "given_back_as_sides_relax_J_per_m2": {"film": 0.14, "ceramic": 0.43}, "contact_angle_degrees": 148, "metal_surface_energy_J_per_m2": 3.91, "ceramic_surface_energy_mean_of_both_faces_J_per_m2": 0.75, "first_layer_above_highest_ceramic_atom_angstrom": 2.2, "first_layer_to_nearest_ceramic_atom": {"W–F": {"least_angstrom": 2.11, "mean_angstrom": 3.29, "film_atoms": 13, "film_atoms_near_the_least": 3, "near_means_within_angstrom": 0.35}, "W–Sr": {"least_angstrom": 3.33, "mean_angstrom": 3.78, "film_atoms": 13, "film_atoms_near_the_least": 7, "near_means_within_angstrom": 0.35}}, "in_the_top_angstrom_of_a_cell_of_the_bare_face": "2 F and 1 Sr", "area_angstrom2": 93.9, "film_principal_strains": [0.047, -0.0232], "angle_as_laid_between_film_shortest_in_plane_bond_and_face_shortest_repeat_degrees": 8.9, "k_mesh": [4, 2, 1], "electron_barrier_with_HSE06_edges_eV": 3.1, "ceramic_HSE06_gap_on_its_mesh_eV": 9.11, "barrier_range_over_the_middle_atoms_eV": 0.64, "barrier_definition": "The bulk's HSE06 conduction edge, lined up on the electrostatic potential at the slab's middle atoms, less the slab's r²SCAN+rVV10 Fermi level. The range is the span of those atoms' line-ups. That span is between single sites of a thin, relaxed slab, and isn't the mean's error. In 173 test designs the innermost atoms alone moved the mean by at most about 0.25 eV.", "bulk_HSE06_and_r2SCAN_edges_seconds_on_16_CPUs": 8, "structure_relaxed_by_PET_MAD": {"cell_angstrom": [[4.075, 5.763, 0.0], [-12.226, 5.763, 0.0], [0.0, 0.0, 29.055]], "elements": ["F", "F", "F", "F", "Sr", "Sr", "Sr", "Sr", "F", "F", "F", "F", "F", "F", "F", "F", "Sr", "Sr", "Sr", "Sr", "F", "F", "F", "F", "F", "F", "F", "F", "Sr", "Sr", "Sr", "Sr", "F", "F", "F", "F", "F", "F", "F", "F", "Sr", "Sr", "Sr", "Sr", "F", "F", "F", "F", "F", "F", "F", "F", "Sr", "Sr", "Sr", "Sr", "F", "F", "F", "F", "W", "W", "W", "W", "W", "W", "W", "W", "W", "W", "W", "W", "W", "W", "W", "W", "W", "W", "W", "W", "W", "W", "W", "W", "W", "W", "W", "W", "W", "W", "W", "W", "W", "W", "W", "W", "W", "W", "W", "W", "W", "W", "W", "W", "W", "W", "W", "W", "W", "W", "W", "W"], "positions_angstrom": [[-6.113, 10.173, 5.5], [-6.113, 4.409, 5.5], [2.038, 4.409, 5.5], [-2.037, 4.409, 5.5], [-8.151, 5.767, 5.627], [-4.076, 5.767, 5.627], [-0.001, 0.003, 5.627], [-0.001, 5.767, 5.627], [-6.112, 7.124, 5.502], [-2.037, 7.124, 5.502], [-10.187, 7.124, 5.502], [-2.037, 1.361, 5.502], [-8.151, 7.207, 7.546], [-4.076, 7.207, 7.546], [-0.001, 1.444, 7.546], [-0.001, 7.207, 7.546], [-6.116, 8.648, 7.472], [-6.116, 2.885, 7.472], [2.035, 2.885, 7.472], [-2.04, 2.885, 7.472], [-8.151, 10.085, 7.543], [-8.151, 4.322, 7.543], [-0.001, 4.322, 7.543], [-4.076, 4.322, 7.543], [-6.113, 10.086, 9.581], [-6.113, 4.322, 9.581], [2.038, 4.322, 9.581], [-2.038, 4.322, 9.581], [-8.151, 5.763, 9.581], [-4.075, 5.763, 9.581], [0.0, 0.0, 9.581], [0.0, 5.763, 9.581], [-6.113, 7.204, 9.581], [-2.038, 7.204, 9.581], [-10.188, 7.204, 9.581], [-2.038, 1.441, 9.581], [-8.183, 7.22, 11.595], [-3.947, 7.179, 11.743], [0.016, 1.507, 11.554], [-0.168, 7.199, 11.731], [-6.12, 8.626, 11.683], [-6.143, 2.895, 11.517], [2.057, 2.864, 11.52], [-2.045, 2.898, 11.626], [-8.259, 10.145, 11.71], [-8.06, 4.351, 11.756], [0.156, 4.376, 11.736], [-4.201, 4.315, 11.68], [-6.163, 10.214, 13.522], [-5.76, 3.925, 14.599], [2.299, 4.746, 14.725], [-2.02, 4.516, 13.418], [-8.326, 5.891, 13.694], [-4.094, 5.664, 13.722], [4.156, 5.95, 13.613], [0.005, 5.787, 13.717], [-6.143, 6.809, 13.374], [-2.176, 6.956, 14.629], [-10.203, 7.391, 13.605], [-2.062, 1.304, 13.418], [-7.395, 8.615, 16.97], [-6.768, 11.246, 16.968], [-9.604, 10.827, 16.746], [-6.171, 13.871, 16.954], [-8.972, 13.499, 16.966], [-11.763, 13.054, 16.996], [-14.594, 12.61, 16.713], [-12.445, 10.397, 17.016], [-11.118, 15.703, 16.964], [-13.935, 15.385, 16.638], [-16.777, 14.876, 16.954], [-13.342, 18.009, 16.98], [-3.927, 11.729, 17.023], [-6.286, 7.534, 19.112], [-5.667, 10.177, 19.109], [-8.504, 9.73, 19.082], [-5.059, 12.844, 19.103], [-7.893, 12.373, 19.088], [-10.684, 11.952, 19.098], [-13.519, 11.517, 19.095], [-7.224, 15.058, 19.09], [-10.064, 14.614, 19.114], [-12.904, 14.168, 19.057], [-15.657, 13.759, 19.05], [-12.248, 16.839, 19.067], [-15.052, 16.392, 19.096], [-7.396, 8.63, 21.319], [-6.769, 11.29, 21.319], [-9.59, 10.846, 21.319], [-6.142, 13.95, 21.319], [-8.964, 13.506, 21.319], [-11.785, 13.063, 21.319], [-14.606, 12.62, 21.319], [-12.412, 10.403, 21.319], [-11.158, 15.723, 21.319], [-13.979, 15.28, 21.319], [-16.8, 14.836, 21.319], [-13.352, 17.94, 21.319], [-3.948, 11.733, 21.319], [-6.299, 7.521, 23.554], [-5.672, 10.181, 23.554], [-8.493, 9.738, 23.554], [-5.045, 12.841, 23.554], [-7.866, 12.398, 23.554], [-10.688, 11.954, 23.554], [-13.509, 11.511, 23.554], [-7.239, 15.058, 23.554], [-10.061, 14.614, 23.554], [-12.882, 14.171, 23.554], [-15.703, 13.728, 23.554], [-12.255, 16.831, 23.554], [-15.076, 16.388, 23.554]]}, "structure_relaxed_by_DFT": {"cell_angstrom": [[4.075, 5.763, 0.0], [-12.226, 5.763, 0.0], [0.0, 0.0, 29.055]], "elements": ["F", "F", "F", "F", "Sr", "Sr", "Sr", "Sr", "F", "F", "F", "F", "F", "F", "F", "F", "Sr", "Sr", "Sr", "Sr", "F", "F", "F", "F", "F", "F", "F", "F", "Sr", "Sr", "Sr", "Sr", "F", "F", "F", "F", "F", "F", "F", "F", "Sr", "Sr", "Sr", "Sr", "F", "F", "F", "F", "F", "F", "F", "F", "Sr", "Sr", "Sr", "Sr", "F", "F", "F", "F", "W", "W", "W", "W", "W", "W", "W", "W", "W", "W", "W", "W", "W", "W", "W", "W", "W", "W", "W", "W", "W", "W", "W", "W", "W", "W", "W", "W", "W", "W", "W", "W", "W", "W", "W", "W", "W", "W", "W", "W", "W", "W", "W", "W", "W", "W", "W", "W", "W", "W", "W", "W"], "positions_angstrom": [[-6.113, 10.173, 5.5], [-6.113, 4.409, 5.5], [2.038, 4.409, 5.5], [-2.037, 4.409, 5.5], [-8.151, 5.767, 5.627], [-4.076, 5.767, 5.627], [-0.001, 0.003, 5.627], [-0.001, 5.767, 5.627], [-6.112, 7.124, 5.502], [-2.037, 7.124, 5.502], [-10.187, 7.124, 5.502], [-2.037, 1.361, 5.502], [-8.151, 7.207, 7.546], [-4.076, 7.207, 7.546], [-0.001, 1.444, 7.546], [-0.001, 7.207, 7.546], [-6.116, 8.648, 7.472], [-6.116, 2.885, 7.472], [2.035, 2.885, 7.472], [-2.04, 2.885, 7.472], [-8.151, 10.085, 7.543], [-8.151, 4.322, 7.543], [-0.001, 4.322, 7.543], [-4.076, 4.322, 7.543], [-6.113, 10.086, 9.581], [-6.113, 4.322, 9.581], [2.038, 4.322, 9.581], [-2.038, 4.322, 9.581], [-8.151, 5.763, 9.581], [-4.075, 5.763, 9.581], [0.0, 0.0, 9.581], [0.0, 5.763, 9.581], [-6.113, 7.204, 9.581], [-2.038, 7.204, 9.581], [-10.188, 7.204, 9.581], [-2.038, 1.441, 9.581], [-8.187, 7.234, 11.557], [-3.938, 7.18, 11.698], [0.038, 1.512, 11.525], [-0.16, 7.201, 11.701], [-6.11, 8.616, 11.671], [-6.134, 2.894, 11.567], [2.064, 2.877, 11.542], [-2.035, 2.896, 11.618], [-8.238, 10.136, 11.672], [-8.061, 4.341, 11.699], [0.163, 4.374, 11.703], [-4.189, 4.305, 11.637], [-6.139, 10.235, 13.446], [-5.795, 3.937, 14.546], [2.312, 4.722, 14.668], [-2.008, 4.561, 13.323], [-8.298, 5.879, 13.643], [-4.087, 5.648, 13.695], [4.172, 5.94, 13.585], [0.02, 5.78, 13.71], [-6.132, 6.74, 13.242], [-2.184, 6.972, 14.583], [-10.176, 7.38, 13.583], [-2.046, 1.253, 13.324], [-7.393, 8.609, 16.905], [-6.776, 11.249, 16.907], [-9.61, 10.826, 16.726], [-6.163, 13.89, 16.874], [-8.983, 13.505, 16.899], [-11.765, 13.059, 16.936], [-14.593, 12.615, 16.702], [-12.429, 10.396, 16.959], [-11.126, 15.707, 16.912], [-13.96, 15.35, 16.65], [-16.815, 14.866, 16.898], [-13.37, 17.989, 16.915], [-3.952, 11.734, 16.959], [-6.298, 7.526, 19.039], [-5.671, 10.174, 19.037], [-8.507, 9.736, 19.013], [-5.054, 12.845, 19.036], [-7.891, 12.376, 19.015], [-10.687, 11.949, 19.027], [-13.515, 11.522, 19.026], [-7.229, 15.053, 19.022], [-10.065, 14.613, 19.043], [-12.899, 14.174, 18.996], [-15.673, 13.741, 18.986], [-12.254, 16.838, 19.002], [-15.066, 16.38, 19.027], [-7.397, 8.63, 21.249], [-6.77, 11.29, 21.249], [-9.592, 10.846, 21.249], [-6.143, 13.95, 21.249], [-8.965, 13.506, 21.249], [-11.786, 13.063, 21.249], [-14.607, 12.62, 21.249], [-12.413, 10.403, 21.249], [-11.159, 15.723, 21.249], [-13.98, 15.28, 21.249], [-16.802, 14.836, 21.249], [-13.353, 17.94, 21.249], [-3.949, 11.733, 21.249], [-6.3, 7.521, 23.484], [-5.673, 10.181, 23.484], [-8.494, 9.738, 23.484], [-5.046, 12.841, 23.484], [-7.867, 12.398, 23.484], [-10.689, 11.954, 23.484], [-13.51, 11.511, 23.484], [-7.24, 15.058, 23.484], [-10.062, 14.614, 23.484], [-12.883, 14.171, 23.484], [-15.704, 13.728, 23.484], [-12.256, 16.831, 23.484], [-15.078, 16.388, 23.484]]}, "notes_on_the_results": {"warnings": ["The ceramic's top, from which the height is taken, is at its highest F, and 1.01 Å above the bare face's. Of the atoms in its outer 1 Å, 3 of 8 F have risen by 0.88 to 1.04 Å, 3 of 4 Sr have risen by 0.11 to 0.19 Å and 4 of 8 F have sunk by 0.19 to 0.41 Å. The rest have kept their heights within 0.1 Å."]}, "run_times": ["search of a film's placings with PET-MAD (112 atoms): 111 s on 16 vCPUs (AMD EPYC).", "r²SCAN+rVV10 relaxation of a slab, 5 runs (52 to 112 atoms): 39 to 725 s each on 16 vCPUs (AMD EPYC, Intel Xeon).", "r²SCAN+rVV10 levels of a slab (112 atoms): 85 s on 16 vCPUs (AMD EPYC)."]}